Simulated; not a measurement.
{"formula": "LiBa2ReN4", "space_group": "P2_1/m", "property": "point defect", "of": {"defect": "C on N's site", "site": ["N", "2e", 0.3793, 0.25, 0.6343]}, "method": {"name": "HSE06 supercell at one k-point, with the atoms held where r²SCAN left them after a search in PBEsol, and corrected for its size", "program": "VASP 6.6.1, with our DFT code for the band gap and the permittivities, and pydefect 0.10.1 for the correction"}, "notes": ["VASP then ran HSE06 on six of the defect's structures and on the perfect cell, with the atoms held. Those are the states that were stable in r²SCAN or might become so, and the hybrid hasn't tested any other charge. The valence-band top is the perfect cell's highest level, moved by r²SCAN's step from its k-point to the true top, and the gap of 2.8 eV is HSE06's by our DFT code. These values leave out spin–orbit coupling, which hardly changes the ground state's gap.", "Only the nearest neighbours are listed, so longer bonds may be left out.", "The remaining notes are on the crystal's structure and ground state.", "The gap in r²SCAN is typically 20 to 30% too narrow, by our tests."], "caution": "Some of these results are doubtful; see the notes after them.", "structure": {"cell": {"a": 6.54, "b": 6.002, "c": 7.485, "beta": 109.71}, "sites": [["Li", "2e", 0.15, 0.25, 0.3644], ["Ba", "2e", 0.6912, 0.25, 0.4217], ["Ba", "2e", 0.7647, 0.25, 0.946], ["Re", "2e", 0.2073, 0.25, 0.7861], ["N", "2e", 0.3727, 0.25, 0.0337], ["N", "2e", 0.3793, 0.25, 0.6343], ["N", "4f", 0.032, 0.0077, 0.7347]], "relaxed_in": "r²SCAN", "starting_structure": "a calculated one from the Materials Project"}, "values": {"host_band_gap_eV": 2.82, "stable_charges": null, "transition_levels": [{"charges": "+3/+1", "above_valence_band_eV": null, "below_conduction_band_eV": null}, {"charges": "+1/0", "above_valence_band_eV": null, "below_conduction_band_eV": null}, {"charges": "0/-1", "above_valence_band_eV": 1.26, "below_conduction_band_eV": 1.56}]}, "ground_state": {"method": "r²SCAN", "program": "our DFT code", "energy_above_hull_meV_per_atom": 0, "magnetic_order": "none"}, "notes_on_the_results": {"notes": ["Charges from +3 to −1 were calculated, in a supercell of 64 atoms whose images lie 10.1 Å apart. There, at one mean-value k-point, away from Γ, VASP relaxed 20 defect structures with PBEsol, and then, with r²SCAN, the best at each charge that the defect held. A relaxation stops, often at its first step in the second functional, once it is predicted to gain under 4 meV more in the first or 8 meV in the second, and that gain is counted. One that runs out of steps may have up to 50 meV left. The size correction (after Kumagai and Oba) uses a static permittivity of 12.5 to 14.1 by axis. Of three sites it is on the one that is lowest at a charge of −1, by 0.02 and 0.13 eV in PBEsol. Its other charges were started only there, and on another site its levels may differ.", "The study in r²SCAN has these doubts. The closed shell at a charge of +1 came out unstable beside a stable open one, from whose structure it wasn't started. So a lower form or spin of it may have been missed, and its energy and levels aren't settled. That charge may be the lowest in mid-gap, so the energy there isn't settled. The hybrid ran only on its structures, so a level beside a charge of +1 isn't settled here either.", "As the Fermi level rises through the gap, the defect's charge seems to go from +3 to +1, then 0, then −1. (+3/+1) isn't settled, and came out 0.96 eV above the valence-band top and 1.86 eV below the conduction-band bottom. It takes more than one electron at once (negative U), and there the charge +2 lies 0.69 eV higher. (+1/0) isn't settled, and came out 1.22 eV above the valence-band top and 1.60 eV below the conduction-band bottom. (0/−1) lies 1.26 eV above the valence-band top and 1.56 eV below the conduction-band bottom.", "Counting from the valence-band top, the study from r²SCAN's energies, in the same gap, has (+3/0) at 0.93 eV; (0/−1) at 1.29 eV. Not all of that study's levels are settled.", "At a charge of −1, it has 1 Re at 1.88 Å, 1 Li at 2.09 Å and 1 Ba at 2.78 Å, where N had 1 Re at 1.85 Å, 1 Li at 2.07 Å and 1 Ba at 2.80 Å. At a charge of 0, with one unpaired electron and 79% of the atoms' spin on one C, one N and one Re, it has 1 Re at 1.90 Å, 1 Li at 2.14 Å and 1 Ba at 2.82 Å, where N had 1 Re at 1.85 Å, 1 Li at 2.07 Å and 1 Ba at 2.80 Å. At a charge of +1, it has 1 N at 1.27 Å, where N had 1 Re at 1.85 Å and 1 Li at 2.07 Å (of which 1 Li is now 2.32 Å away and 1 Re is now 2.13 Å away), and lies 0.8 Å off the site, and one N atom has moved 1.2 Å towards the defect's site. At a charge of +3, it has 1 N at 1.26 Å, where N had 1 Re at 1.85 Å and 1 Li at 2.07 Å (of which 1 Li is now 3.00 Å away and 1 Re is now 2.20 Å away), and lies 0.3 Å off the site, and one N atom has moved 1.6 Å towards the defect's site.", "HSE06 often makes so wide a gap too narrow, by a few tenths of an eV or, in the widest, by over 2 eV, so levels may lie further from one edge or both than is given, and one just inside the true gap may be missed."], "on_the_method": {"known_error": "Only two deep acceptors' levels were checked, which were 0.06 and 0.13 eV deeper than measured."}}, "run_times": {"this_property": ["Our DFT code, r²SCAN single point (16 atoms, 36 k-points): 10 s on 4 vCPUs (AMD EPYC).", "Our DFT code, HSE06 single point with band energies (16 atoms, 36 k-points, bands at 2 k-points): 1.7 min on 16 vCPUs (AMD EPYC).", "Our DFT code, r²SCAN single point with band energies (16 atoms, 80 k-points, bands at 4 k-points): 13 s on 4 vCPUs (AMD EPYC).", "Our DFT code, r²SCAN DFPT Γ-point phonons, permittivity and Born charges with their ground state (16 atoms, 60 k-points, further k-points of its own for the field's response): 42 s on 16 vCPUs (AMD EPYC).", "pydefect, finite-size charge corrections, 32 runs: 2 to 4 s each on 4 vCPUs (Intel Xeon), summing to 67 s.", "Its runs, timed or not, include those on the perfect crystal, and the semilocal search for the defect's structures."]}}